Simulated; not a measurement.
{"formula": "AlReCl8", "space_group": "Cmcm", "property": "orbital make-up of the electronic states", "method": {"name": "r²SCAN+rVV10, with Löwdin's projections of the states", "program": "our DFT code", "known_error": "In our tests on 61 crystals, our DFT code and VASP agreed within 0.05 eV on a centre and 1 point on a share nine times in ten, but another choice of orbitals often changes a share by 10 to 60% of itself, and typically moves a centre by 0.1 eV, or by 0.3 for an early metal's d and 0.7 for a metal's p."}, "notes": ["Our DFT code projects the states on free atoms' orbitals, made orthogonal by Löwdin's method, and our own script averages over energy, so counts and shares are approximate.", "A shell's centre is the mean energy of the middle 80% of its filled states, over all its element's atoms, and its marks are the means around their 10% and 90% points. Its count includes its share of the bonds, so a formally empty shell has one too.", "Energies are from the valence-band top, and states are counted down to −12 eV, or −17 for Al 3p and Cl 3p. A shell may have gaps between its marks, so its centre is a mean and needn't be a level. Weight in a distant band can pull a mark far out, and the centre too.", "The shares of the highest filled and the lowest empty state are means over any states that are degenerate with them. Those within 0.3 eV can differ, since a flatter band nearby can outweigh that state.", "The rest of the states lies in shells that aren't named, such as most elements' outer s, or in no orbital, as between the atoms. Most metals' empty p shells aren't projected on, so their neighbours' counts and shares take in part of that weight.", "These states are calculated without spin–orbit coupling, which would split Re 5d, and could mix or swap the make-up of the band edges.", "The remaining notes are on the crystal's structure and ground state.", "The ground state's two gaps alone don't show whether spin–orbit coupling has inverted the bands.", "Without a U, the gap in r²SCAN+rVV10 of a compound with moments on an open d shell can be several times too narrow.", "The magnetic orders were compared without spin–orbit coupling, which is strong on Re, and can change which is lowest.", "r²SCAN+rVV10 can choose the wrong magnetic order, or give one to a crystal that really has none."], "caution": "The crystal's structure or ground state is in some doubt; see the notes after the results.", "values": {"filled_shells": {"Al 3p": {"electrons_per_atom": 1.5, "centre_eV": null, "lower_mark_eV": null, "upper_mark_eV": -2.6}, "Re 5d": {"electrons_per_atom": 4.9, "centre_eV": -4.17, "lower_mark_eV": -5.7, "upper_mark_eV": -0.4}, "Cl 3p": {"electrons_per_atom": 5.3, "centre_eV": -3.11, "lower_mark_eV": -5.5, "upper_mark_eV": -1.6}}, "shares_within_0.3_eV_of_the_valence_band_top_percent": {"Cl 3p": 53, "Re 5d": 46, "the rest": 1}, "shares_within_0.3_eV_of_the_conduction_band_bottom_percent": {"Re 5d": 51, "Cl 3p": 47, "the rest": 2}, "shares_of_the_highest_filled_state_percent": {"Cl 3p": 54, "Re 5d": 46, "the rest": 1}, "shares_of_the_lowest_empty_state_percent": {"Re 5d": 54, "Cl 3p": 44, "Al 3p": 1, "the rest": 2}, "other_spins_edge_below_the_valence_band_top_eV": 1.25, "other_spins_edge_above_the_conduction_band_bottom_eV": 0.6, "top_and_bottom_have_opposite_spins": false}, "structure": {"cell": {"a": 7.798, "b": 16.683, "c": 7.925}, "sites": [["Al", "4c", 0, 0.183, 0.25], ["Re", "4c", 0, 0.3875, 0.25], ["Cl", "8f", 0, 0.1164, 0.0263], ["Cl", "8f", 0, 0.3663, 0.5318], ["Cl", "8g", 0.2128, 0.272, 0.25], ["Cl", "8g", 0.2089, 0.4779, 0.25]], "relaxed_in": "r²SCAN+rVV10", "starting_structure": "a calculated one, made by putting other elements into a structure from the Materials Project or the Crystallography Open Database and relaxing it with the learned potential PET-OMat"}, "ground_state": {"method": "r²SCAN+rVV10", "program": "our DFT code", "energy_above_hull_meV_per_atom": 29, "magnetic_order": "ferromagnetic", "kind_of_order_is_decided_in_this_method": false}, "notes_on_the_results": {"notes": ["Part of Al 3p lies far down, among the s bands, which pull its lower mark down to −16.0 eV, and can pull its centre too, which comes out at −8.73 eV, so neither is given as a value.", "The remaining notes are on the crystal's structure and ground state.", "The magnetic order is undecided, since the lowest states are too close to rank with confidence."]}, "run_times": {"this_property": ["Our DFT code, r²SCAN+rVV10 single point with density of states (20 atoms, 4×4×4 k-mesh, 448-point k-mesh for the density of states, spin-polarised): 1.9 min on 16 vCPUs (Intel Xeon)."]}}